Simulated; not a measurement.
{"formula": "Gd2Be2GeSi", "space_group": "P-6m2", "property": "Mössbauer parameters", "of": {"nucleus": "155Gd"}, "method": {"name": "r²SCAN", "program": "dft", "known_error": "In our tests its isomer shifts missed 17 measured ones by 0.02 mm/s on average, of a range of 0.7."}, "notes": ["The parameters are for atoms at rest. Velocities are for the γ ray of 86.5 keV. The coupling is eQVzz, for the ground level's tabulated quadrupole moment Q of +1270 mb (Stone, IAEA, INDC(NDS)-0833, 2021).", "The isomer shift is against a source in SmPd₃, from the density at the nucleus by a straight line that is fitted to the measured shifts of 17 sites. Thirteen of those sites are in closely related silicides, and none is in an oxide. In our tests on three metals, Vzz was 0.4 to 1.6 times the measured one.", "Spin–orbit coupling is left out, which can move the gradients at and beside Gd. In our tests it moved some heavy elements' by next to nothing, and Bi's in Bi₂Se₃ by over half.", "The gradients are those of the magnetic state, whose order, uneven filling of the orbitals or slight distortion can give a site a gradient or an asymmetry that the structure's symmetry forbids.", "The remaining notes are on the crystal's structure and ground state.", "r²SCAN can choose the wrong magnetic order in a metal."], "caution": "Some of these results are doubtful; see the notes after them.", "structure": {"cell": {"a": 3.916, "c": 8.22}, "sites": [["Gd", "2g", 0, 0, 0.2472], ["Be", "1c", "1/3", "2/3", 0], ["Be", "1f", "2/3", "1/3", 0.5], ["Ge", "1d", "1/3", "2/3", 0.5], ["Si", "1e", "2/3", "1/3", 0]], "relaxed_in": "r²SCAN", "starting_structure": "a calculated one from the Open Quantum Materials Database"}, "values": {"sites": {"Gd": {"isomer_shift_mm_per_s": 0.52, "quadrupole_coupling_mm_per_s": 0.33, "Vzz_1e21_V_per_m2": 0.75, "asymmetry": 0, "Vzz_axis": "along c"}}}, "ground_state": {"method": "r²SCAN", "program": "dft", "energy_above_hull_meV_per_atom": 0, "magnetic_order": "ferromagnetic"}, "notes_on_the_results": {"notes": ["At Gd, a coarser mesh of k-points changes the quadrupole coupling by 0.02 mm/s.", "No hyperfine field is given, since in our tests at Eu and Gd its contact part was 3 to 8 times the whole measured field."]}, "run_times": {"this_property": ["r²SCAN single point with electric field gradients (6 atoms, 4,410 k-points, spin-polarised): 81 s on 16 vCPUs (Intel Xeon).", "r²SCAN single point with electric field gradients (6 atoms, 2,048 k-points, spin-polarised): 2.3 min on 4 vCPUs (Intel Xeon).", "Together these used 31 vCPU-minutes."]}}